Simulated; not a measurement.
{"title": "A matched pair for the selective deposition of Mo: Mo(cht)(CO)₃, with aniline as the inhibitor, on Mo(110) and on SiO₂", "precursor": "Mo(cht)(CO)₃ [tricarbonyl(cycloheptatriene)molybdenum]", "inhibitor": "aniline", "co-reactant": "H₂ [hydrogen]", "series": ["Selective deposition: each precursor, after aniline, on two surfaces. The first is bare Mo(110), and the second is amorphous SiO₂ with 4.1 OH per nm²", "Selective deposition: Mo(cht)(CO)₃ [tricarbonyl(cycloheptatriene)molybdenum], after each inhibitor, on two surfaces. The first is bare Mo(110), and the second is amorphous SiO₂ with 4.1 OH per nm²"], "method": "Plane-wave PAW DFT, on periodic slabs. Learned potentials quenched any glass and proposed the poses and paths, and r²SCAN+rVV10 refined the lowest, so it gives the structures, bond lengths and charges. The other functionals' energies are single points on those structures, with hybrids only where the slab has a gap. A lower pose or path may exist, and only a few sorts of first reaction were searched. On a layer those were up to three sorts at what is left of the surface, and one attack on the inhibitor.", "known_errors": "Such calculations failed our test of whether they predict a measured selectivity. A kinetic rule, which we fixed beforehand, turned their energies into a call of growth on one surface, on the other, or with no selectivity. It was right for 22 of 50 published cases (44%), where always saying “no selectivity” is right for 25. Of the 25 selective cases it got 6 and had 3 backwards, and it called 9 of the other 25 selective. Where all the functionals agreed it was right for 19 of 38. On 24 further cases it got 11, as does that same guess. This tests the slabs, the energies and that rule together, and says nothing of any one energy's accuracy. The simpler comparisons of rates that are given here weren't tested themselves, and neither they nor the methods' agreement should be read as a forecast of whether or where a film grows. Each surface is one small, ideal patch, which is taken to stay as it is. A rate is that of the most reactive site that was found, however scarce, so a face with few such sites can seem as reactive as one with many. Steps, grain boundaries, dirt, later reactions, the precursor's decomposition in the gas and the growth of nuclei are left out, so a ratio of first steps' rates isn't a film's selectivity. This method's transition states missed our check against measurements: r²SCAN+rVV10 put 18 of 19, mostly of small molecules on silicon and metals, lower against the gas than experiments do, and was off by 0.38 eV on average (76% of their mean size, or 3.7 decades in a rate at 250 °C), and rev-vdW-DF2 by 0.30 eV (59%). A second check judged r²SCAN+rVV10's mean errors by pass marks that we fixed beforehand. Its measurements are mostly of small molecules, and its desorptions mostly of weakly bound ones, near 200 K. The 55 free-energy barriers to desorption from metals were 22% off, mostly too high, which passes, but is no better than guessing one value for all (rev-vdW-DF2 was 30% off, mostly too low, and misses). Without Au and Ag r²SCAN+rVV10's error is 32%, which would miss. The 31 on bare oxides and graphite were 18% off, which passes (rev-vdW-DF2 was 29% off, and misses). The 20 prefactors of desorption were 1.5 decades off, mostly too high, which only just passes, but is no better than guessing one value for all. The 16 free-energy barriers to a first reaction on metals were 26% off, mostly too low, which misses (rev-vdW-DF2 was 26% off, mostly too low, and misses). The 14 free-energy barriers to a layer's decomposition on metals were 51% off, mostly too high, which misses, and is no better than guessing one value for all (rev-vdW-DF2 was 50% off, and misses). The worst was four times too high, in a perfect layer that left its fragments no free site, and 3 more layers gave no value. The 10 chances that a precursor reacts at a collision were 4.2 decades off, too high in 8, which misses, and is no better than guessing one value for all (rev-vdW-DF2 was 4.0 decades off, too high in 8, and misses). About half of those references are our estimates from the dose that saturates a face, whereas the calculation is for its best site. The 12 chances that H₂ or CH₄ reacts at a collision with a metal were 1.6 decades off, too high in 12, which passes (rev-vdW-DF2 was 1.0 decades off, too high in 10, and passes). The 43 full layers' densities were 27% off, which misses. On metals the outcome was right for 42 of 43 molecules that react on heating, and 18 of 27 that leave whole, which misses. Another 5 of its slowest cases hadn't ended. No rate was checked for a precursor of Mo, Ru or Hf, on a native oxide, or for any precursor on a layer. The SiO₂ slab isn't in its lowest form. The values here count from the slab as it was prepared, unless they say otherwise.", "definitions": "Energies are electronic ones, in eV, with no zero-point term. A binding energy, a top and a reaction energy count from the surface and the molecule apart, and are negative where they lie lower. A reaction's top is its highest saddle, or what stands in for one, and its products may lie higher still. Its barrier is that top above the whole molecule's bound state, as it's given. No barrier was searched between that state and the gas or a path's start, so the desorption barrier is taken as the binding's size. A reaction's values are those of the site where its path was followed, and its product may lie lower at another. A table of the fastest reaction's rates takes each method's own fastest at each temperature. But on a layer each reaction's way in from the gas was followed too, and gives the top where it's the harder step. A layer's loss counts from the intact layer, with any co-reactant apart. It's that of one of the better-held molecules, so a weaker one may go sooner, and the last ones later. A method that has no value for it is given r²SCAN+rVV10's in the fates. Those and the uptakes are a freshly dosed layer's, before any co-reactant. A star marks what is bound to the surface, and ·H a molecule or ligand that has taken up a hydrogen.", "rates": {"about": "Rates are by transition-state theory, from each named method's energies on r²SCAN+rVV10's structures, with a value for each temperature. The spread is the range of the methods' logarithms. rev-vdW-DF2 and optB88-vdW are close kin, so their agreement shows little. Gases are ideal, with their translation, rigid rotation, symmetry number and spin. Calculated vibrations are r²SCAN+rVV10's harmonic ones, of the whole molecule and of the surface's light atoms that it engages. A small imaginary one counts as real, and any under 50 cm⁻¹ is raised to that. Estimated vibrations come from a rule of ours, which turns a gas's rigid motions into soft vibrations and is fitted to calculated ones, so their prefactors are only typical ones. On 919 calculated states, most of them outside that fit, it misses the free energy's thermal part by 12% on average (about 13-fold in a rate at 280 °C), and by far more with bulky ligands, so it's shifted to match a like calculated state where there is one. For a bulky precursor that is bonded or reacting on an insulator's layer, that shift instead comes from fits of ours to how tightly its structure is held, made on about 4,000 calculated states. With each face left out in turn, they miss those states' thermal part by 5% on average (about threefold in a rate at 250 °C). They're less sure in the most crowded states, and at a top that is no saddle. On a conductor's layer the same fits are used, and are less sure, since they were made on insulators. They're corrected there by half of their mean miss on the clean face, for that precursor or else for others. Every site is taken to cover 0.2 nm², to match the calculated one, to ignore its neighbours and to trap each molecule that strikes it while it's empty. Desorption follows from that by detailed balance. “At once” marks a constant over kT/h, about 10¹³ s⁻¹, where this theory fails and no spread is given. A reaction's rate is how fast an unreacted site is converted for good, if that were its only reaction. A product can fall back until its by-product leaves, or until a further step uses it up, which is assumed to take a second. Only the time that a site spends unreacted is counted, so a rate can exceed that step's. A layer's group that leaves as a molecule counts as lost only once it's in the gas. An H atom that splits off an arriving molecule on a metal is assumed not to return. The rate includes the wait for a molecule, so it can't exceed the collisions, and methods that all reach that limit may still differ on the barrier. Tunnelling, other conformers and a weakly bound molecule's free gliding are left out, so the spread isn't the whole error. These are single steps on an ideal face, and not rates of growth.", "celsius": [150, 250, 350], "pressures_Pa": {"precursor": 10, "inhibitor": 100, "co-reactant": 100}}, "surfaces": {"Mo(110)": {"is": "bare Mo(110)", "work_function_eV": {"r²SCAN+rVV10": 4.74}}, "SiO₂": {"is": "amorphous SiO₂ with 4.1 OH per nm²", "note": "This is one patch of 1.5 nm² of one glass, whose sites differ from each other and from other patches'. It has strained small rings, and hollows about 5 Å deep.", "slab's_band_edges_from_the_vacuum_eV": {"r²SCAN+rVV10": {"highest_filled": -8.15, "lowest_empty": -1.93}, "HSE06-D3(BJ)": {"highest_filled": -9.09, "lowest_empty": -1.75}}}}, "precursor_on_the_clean_surfaces": {"Mo(110)": {"doubts": ["Some of these results are doubtful; see the notes after them."], "whole_molecule": {"held_by": "4 bonds between its Mo and the face's Mo, 10 bonds between its C and the face's Mo and 4 bonds between its O and the face's Mo", "shortest_distances_Å": {"its Mo to the face's Mo": 2.72, "its C to the face's Mo": 2.2, "its O to the face's Mo": 2.12}, "its_most_stretched_bond": "Mo–C, by 48%", "bader_charge_of_the_bound_molecule_e": -2.9, "binding_energy_eV": {"r²SCAN+rVV10": -5.95, "rev-vdW-DF2": -5.33, "optB88-vdW": -4.95, "spread": "1.00 eV (17%)"}, "vibrations": "calculated", "desorption": {"log10_prefactor_per_second_at_250_C": 20.7, "log10_rate_constant_per_second": {"r²SCAN+rVV10": [-52.1, -38.1, -28.7], "rev-vdW-DF2": [-44.7, -32.1, -23.7], "optB88-vdW": [-40.2, -28.5, -20.6], "spread": [11.9, 9.6, 8.1]}}}, "fastest_reaction_by_r²SCAN+rVV10_at_250_C": {"equation": "Mo(cht)(CO)₃ → Mo(cht)(CO)₂* + CO*", "doubts": ["Some of these results are doubtful; see the notes after them."], "sort": "scission of its Mo–CO bond", "lengths_at_its_top_Å": {"Mo–C, parting": 2.58}, "bader_charge_of_the_gas's_atoms_at_its_end_e": -3.26, "reaction_energy_eV": {"r²SCAN+rVV10": -6.26, "rev-vdW-DF2": -5.57, "optB88-vdW": -5.29, "spread": "0.97 eV (15%)"}, "vibrations": "calculated", "log10_prefactor_per_second_at_250_C": 12.4, "notes_on_the_results": {"doubts": ["By r²SCAN+rVV10 at 250 °C its product mostly falls back, so its rate rests on the assumed further step, and would be higher if that is quicker, as when its parts move apart on the metal or one of them desorbs.", "One of its bonds parts where no saddle was located, so its saddle is that of another stage.", "Its reaction energy is that of a lower form of the product, to which no way was calculated."]}}, "notes_on_the_results": {"doubts": ["The bound molecule has a bond far longer than in the gas (Mo–C, by 48%), so it's only loosely called whole. Its binding, and the barriers that count from it, are those of a molecule that has already opened or partly come apart."]}}, "SiO₂": {"cell": "1.45 nm², 101 atoms before the gas, 1×1 k-points and 540 eV", "doubts": ["The loss of its triene wasn't among the sorts that were searched, and might be faster than any that is given."], "whole_molecule": {"held_by": "2 hydrogen bonds between its O and the face's H", "shortest_distances_Å": {"its O to the face's H": 1.8}, "its_most_stretched_bond": "Mo–C, by 3%", "bader_charge_of_the_bound_molecule_e": 0.03, "binding_energy_eV": {"r²SCAN+rVV10": -1.15, "rev-vdW-DF2": -1.04, "optB88-vdW": -1.39, "HSE06-D3(BJ)": -1.27, "ωB97M-V": -1.16, "spread": "0.35 eV (30%)"}, "vibrations": "calculated", "desorption": {"log10_prefactor_per_second_at_250_C": 19.2, "log10_rate_constant_per_second": {"r²SCAN+rVV10": [6.8, 9.2, 10.8], "rev-vdW-DF2": [8.1, 10.3, 11.7], "optB88-vdW": [4.0, 6.9, 8.8], "HSE06-D3(BJ)": [5.3, 8.0, 9.8], "ωB97M-V": [6.7, 9.1, 10.7], "spread": [4.1, 3.4, 2.9]}}}, "fastest_reaction_by_r²SCAN+rVV10_at_250_C": {"equation": "O–H* + Mo(cht)(CO)₃ → O–Mo(CO)₃(cht·H)*", "doubts": ["Some of these results are doubtful; see the notes after them."], "sort": "addition of the face's O–H to its cht ligand and its Mo", "lengths_at_its_top_Å": {"O–H, parting": 1.39, "H–C, forming": 1.4, "Mo–O, forming": 3.32}, "bader_charge_of_the_gas's_atoms_at_its_end_e": 0.75, "reaction_energy_eV": {"r²SCAN+rVV10": -1.12, "rev-vdW-DF2": -1.01, "optB88-vdW": -1.33, "HSE06-D3(BJ)": -1.15, "ωB97M-V": -1.28, "spread": "0.32 eV (29%)"}, "vibrations": "calculated", "log10_prefactor_per_second_at_250_C": 13.8, "notes_on_the_results": {"doubts": ["By r²SCAN+rVV10 at 250 °C its product mostly falls back, so its rate rests on the assumed further step, and would be higher if that is quicker.", "A path with a saddle 0.14 eV lower was passed over, for its poorer product or its other stages."]}}, "other_reactions": [{"equation": "Mo(cht)(CO)₃ → Mo(cht)(CO)₂* + CO", "r²SCAN+rVV10": {"reaction_energy_with_the_by_product_in_the_gas_eV": 0.73}}]}}, "inhibitor_on_the_clean_surfaces": {"Mo(110)": {"whole_molecule": {"held_by": "10 bonds between its C and the face's Mo and 1 bond between its N and the face's Mo", "shortest_distances_Å": {"its C to the face's Mo": 2.2, "its N to the face's Mo": 2.3}, "its_most_stretched_bond": "C–C, by 5%", "bader_charge_of_the_bound_molecule_e": -0.97, "binding_energy_eV": {"r²SCAN+rVV10": -3.47, "rev-vdW-DF2": -3.16, "optB88-vdW": -2.94, "spread": "0.53 eV (15%)"}, "vibrations": "calculated", "desorption": {"log10_prefactor_per_second_at_250_C": 19.2, "log10_rate_constant_per_second": {"r²SCAN+rVV10": [-22.3, -14.3, -9.0], "rev-vdW-DF2": [-18.6, -11.3, -6.4], "optB88-vdW": [-16.0, -9.2, -4.7], "spread": [6.3, 5.1, 4.3]}}}, "fastest_reaction_by_r²SCAN+rVV10_at_250_C": {"equation": "aniline → NHPh* + H*, by N–H scission", "doubts": ["Some of these results are doubtful; see the notes after them."], "sort": "scission of its N–H bond", "lengths_at_its_top_Å": {"N–H, parting": 1.4}, "bader_charge_of_the_gas's_atoms_at_its_end_e": -1.69, "reaction_energy_eV": {"r²SCAN+rVV10": -3.72, "rev-vdW-DF2": -3.34, "optB88-vdW": -3.16, "spread": "0.56 eV (15%)"}, "vibrations": "calculated", "log10_prefactor_per_second_at_250_C": 13.4, "notes_on_the_results": {"doubts": ["By r²SCAN+rVV10 at 250 °C its H could return within a second, so its rate holds only if that H is carried off.", "Its reaction energy is that of a lower form of the product, to which no way was calculated."]}}, "other_reactions": [{"equation": "aniline → C₆H₆N* + H*, by C–H scission", "r²SCAN+rVV10": {"reaction_energy_eV": -3.48}}]}, "SiO₂": {"cell": "1.45 nm², 101 atoms before the gas, 1×1 k-points and 540 eV", "whole_molecule": {"held_by": "1 hydrogen bond between its N and the face's H", "shortest_distances_Å": {"its N to the face's H": 1.73}, "bader_charge_of_the_bound_molecule_e": 0.11, "binding_energy_eV": {"r²SCAN+rVV10": -1.13, "rev-vdW-DF2": -1.03, "optB88-vdW": -1.3, "HSE06-D3(BJ)": -1.16, "ωB97M-V": -1.17, "spread": "0.27 eV (24%)"}, "vibrations": "calculated", "desorption": {"log10_prefactor_per_second_at_250_C": 17.4, "log10_rate_constant_per_second": {"r²SCAN+rVV10": [5.1, 7.5, 9.0], "rev-vdW-DF2": [6.3, 8.5, 9.9], "optB88-vdW": [3.1, 5.8, 7.7], "HSE06-D3(BJ)": [4.7, 7.2, 8.8], "ωB97M-V": [4.7, 7.1, 8.7], "spread": [3.2, 2.7, 2.2]}}}, "fastest_reaction_by_r²SCAN+rVV10_at_250_C": {"equation": "OH* + aniline → NHPh* + H₂O", "doubts": ["Some of these results are doubtful; see the notes after them."], "sort": "condensation of its N–H with the face's O–H group", "lengths_at_its_top_Å": {"N–H, parting": 1.34, "O–H, parting": 1.34, "Si–N, forming": 1.85, "H–O, forming": 1.18}, "desorption_barrier_of_the_by_product_eV": {"r²SCAN+rVV10": 0.5, "rev-vdW-DF2": 0.38, "optB88-vdW": 0.46, "HSE06-D3(BJ)": 0.39, "ωB97M-V": 0.47, "spread": "0.12 eV (24%)"}, "vibrations": "calculated", "log10_prefactor_per_second_at_250_C": 11.8, "notes_on_the_results": {"doubts": ["An approximate top stands in for its transition state, so its rate is rough.", "Its top is a saddle that a separate search of ours found, and wasn't converged again here."]}}, "other_reactions": [{"equation": "aniline → NHPh* + H*, by N–H scission, opening one of the face's Si–O bonds", "r²SCAN+rVV10": {"reaction_energy_eV": -0.46}, "notes_on_the_results": {"doubts": ["At 250 °C its product mostly falls back."]}}]}}, "inhibitor_layers": {"Mo(110)": {"form": "a layer of C₆H₆N from aniline, held by N–Mo and C–Mo bonds (aniline → C₆H₆N* + ½ H₂)", "molecules_in_the_cell": 4, "molecules_per_nm2": 2.6, "height_Å": 2.8, "bonds_to_the_face": {"N–Mo": {"for_each_molecule": 2.2, "mean_Å": 2.29}, "C–Mo": {"for_each_molecule": 9.5, "mean_Å": 2.43}}, "share_of_the_face_hidden_from_above": 0.93, "widest_opening_from_above_Å": 1.1, "widest_opening_with_one_missing_Å": 4.7, "energy_of_adding_the_first_eV": {"r²SCAN+rVV10": -3.3, "rev-vdW-DF2": -3.06, "optB88-vdW": -2.84, "spread": "0.46 eV (14%)"}, "loss_by_H₂": {"equation": "C₆H₆N* + H₂ → aniline + H*", "doubts": ["Some of these results are doubtful; see the notes after them."], "note": "In r²SCAN+rVV10 its top is crossed far faster than this, and the rate is set by the escape of what leaves.", "reaction_energy_with_the_by_product_adsorbed_eV": {"r²SCAN+rVV10": -0.27, "rev-vdW-DF2": -0.11, "optB88-vdW": -0.04, "spread": "0.23 eV (85%)"}, "reaction_energy_with_the_by_product_in_the_gas_eV": {"r²SCAN+rVV10": 2.42, "rev-vdW-DF2": 2.2, "optB88-vdW": 2.02, "spread": "0.40 eV (17%)"}, "the_same_with_the_product_settled_to_a_lower_form_which_the_rates_do_not_use_eV": {"r²SCAN+rVV10": 2.03, "rev-vdW-DF2": 1.83, "optB88-vdW": 1.66, "spread": "0.37 eV (18%)"}, "vibrations": "calculated", "notes_on_the_results": {"doubts": ["A stretch of its way has no located saddle, and a higher one may lie there.", "One of its bonds parts where no saddle was located, so its saddle is that of another stage.", "The layer is crowded, in that its weakest molecule gains 0.5 eV less than a lone one in r²SCAN+rVV10. Any one molecule's loss can relieve that, so a fast loss may only thin the layer."]}}}, "SiO₂": {"form": "a layer of C₆H₆N from aniline, held by N–Si bonds, in place of some of the face's OH (aniline + OH* → C₆H₆N* + H₂O)", "molecules_in_the_cell": 5, "molecules_per_nm2": 3.4, "height_Å": 3.9, "bonds_to_the_face": {"N–Si": {"mean_Å": 1.7}}, "hydrogen_bonds": {"the face's O–H to its N": {"for_each_molecule": 0.2, "mean_Å": 1.78}, "its N–H to the face's O": {"for_each_molecule": 0.2, "mean_Å": 2.17}}, "share_of_the_face_hidden_from_above": 0.81, "widest_opening_from_above_Å": 3.2, "widest_opening_with_one_missing_Å": 4.3, "energy_of_adding_the_first_eV": {"r²SCAN+rVV10": 0.11, "rev-vdW-DF2": 0.12, "optB88-vdW": -0.07, "HSE06-D3(BJ)": -0.05, "ωB97M-V": 0.0, "spread": "0.19 eV (173%)"}, "notes_on_the_results": {"doubts": ["By r²SCAN+rVV10 this form wouldn't be taken up in 100 s at 100 Pa and then stay for a second, between 100 and 300 °C, so the layer may not form.", "At 200 °C, with the inhibitor at 100 Pa and what it gives off at 0.1 Pa, this layer's free energy is about 0.4 eV a cell above that of a layer of 1 molecule, by r²SCAN+rVV10 and a lone molecule's thermal terms. So it would fill only with more of the inhibitor, or less of that gas."]}}}, "precursor_on_a_full_layer": {"Mo(110)": {"not_searched": ["No attack on the inhibitor was searched, since none of the usual sorts suits it and this precursor."], "whole_molecule": {"held_by": "no bond or hydrogen bond, going by distances", "shortest_distances_Å": {"its O to an inhibitor's H": 2.37}, "height_of_its_Mo_above_the_undisturbed_layer's_highest_heavy_atom_Å": 3.9, "bader_charge_of_the_bound_molecule_e": -0.07, "binding_energy_eV": {"r²SCAN+rVV10": -0.75, "rev-vdW-DF2": -0.62, "optB88-vdW": -0.82, "spread": "0.20 eV (27%)"}, "vibrations": "estimated", "desorption": {"log10_prefactor_per_second_at_250_C": 17.9, "log10_rate_constant_per_second": {"r²SCAN+rVV10": [10.4, 11.8, 12.8], "rev-vdW-DF2": [11.9, "at once", "at once"], "optB88-vdW": [9.5, 11.1, 12.2], "spread": [2.4, null, null]}}}}, "SiO₂": "It wasn't calculated, since this layer isn't shown to stay at any of these temperatures, by any of the methods."}, "precursor_on_a_layer_with_one_molecule_missing": {"Mo(110)": {"doubts": ["Some of these results are doubtful; see the notes after them."], "not_searched": ["No further reaction was searched, since in the learned potential the precursor reacts freely with the face itself."], "whole_molecule": {"held_by": "bonding of its C to the face's Mo, bonding of its O to the face's Mo, bonding of its Mo to the face's Mo and hydrogen bonding of its O to an inhibitor's H", "shortest_distances_Å": {"its O to the face's Mo": 2.06, "its C to the face's Mo": 2.13}, "height_of_its_Mo_above_the_undisturbed_layer's_highest_heavy_atom_Å": 0.2, "bader_charge_of_the_bound_molecule_e": -3.16, "binding_energy_eV": {"r²SCAN+rVV10": -5.34, "rev-vdW-DF2": -4.71, "optB88-vdW": -4.54, "spread": "0.80 eV (15%)"}, "vibrations": "estimated", "desorption": {"log10_prefactor_per_second_at_250_C": 21.0, "log10_rate_constant_per_second": {"r²SCAN+rVV10": [-42.3, -30.2, -22.0], "rev-vdW-DF2": [-34.8, -24.1, -16.9], "optB88-vdW": [-32.9, -22.6, -15.6], "spread": [9.4, 7.6, 6.4]}}}, "fastest_reaction_by_r²SCAN+rVV10_at_250_C": {"equation": "Mo(cht)(CO)₃ → Mo(cht)(CO)₂* + CO*", "doubts": ["Some of these results are doubtful; see the notes after them."], "sort": "scission of its Mo–CO bond", "lengths_at_its_top_Å": {"Mo–C, parting": 2.61}, "reaction_energy_eV": {"r²SCAN+rVV10": -4.31, "rev-vdW-DF2": -3.68, "optB88-vdW": -3.4, "spread": "0.91 eV (21%)"}, "vibrations": "estimated", "log10_prefactor_per_second_at_250_C": 12.8, "notes_on_the_results": {"doubts": ["By r²SCAN+rVV10 at 250 °C its product mostly falls back, so its rate rests on the assumed further step, and would be higher if that is quicker, as when its parts move apart on the metal or one of them desorbs.", "Its saddle wasn't followed down to the reactants and the products."]}}, "notes_on_the_results": {"doubts": ["It counts as whole here, but has taken so much charge from the surface that it has all but reacted."]}}, "SiO₂": "It wasn't calculated, since this layer isn't shown to stay at any of these temperatures, by any of the methods."}, "comparison": {"about": "These are calculated steps on ideal slabs, and no forecast of whether or where a film grows, even where the methods agree. A rule that we built on such steps called 22 of 50 published cases of selective deposition rightly (44%), where always saying “no selectivity” gets 25. What follows comes from the same states as the rates above. The precursor's uptake is how often an empty site gains it for at least a second. Where the bound molecule stays that long, every collision is assumed to count, less any that a calculated saddle before that state turns back. Otherwise it's the collisions times the chance of its likeliest reaction that leaves its central atom there. It has a range where a product can fall back or carry that atom off, or where the whole molecule, if it ignored its neighbours, would fill most sites but leaves within a second, as the further step that uses that state up takes a second or no time. Where r²SCAN+rVV10 has a by-product leave within that second, its calculated exit is the further step, and gives no range. By our own criterion the inhibitor stays where a lone molecule takes the layer's form within 100 s at 100 Pa, and then can't return to the gas within a second. A form that loses an H to a metal, or an acidic one to a bare metallic nitride's N or a metal's adsorbed O (whose hop to the metal is assumed), stays instead unless it's over 0.2 eV uphill in free energy, with that H adsorbed or gone as H₂ at 0.1 Pa, and always where we lack the H's energy. The layer is then taken to be complete, unless heat removes one of its molecules, or takes one over the top of a scission on a metal (other than a β hydrogen's), within a second, which may only thin it, and the precursor then has no rate. Nor has it where a form that wouldn't last crosses such a top, or loses one of two fragments other than H, sooner than it returns to the gas. Otherwise, where no form stays the surface is taken to be clean, though a few molecules may still break there, and where only another form does, whose layer wasn't calculated, the precursor has no rate. A layer is full by our own cut-off on what a further molecule gains, and a missing molecule's site is as it was before the inhibitor came. Further bonds, cross-links and reactions of a molecule's leftover ligands are left out, and only a few sorts of loss were searched. A form that has given off a by-product is assumed not to return, though on a hydroxylated oxide it might, by taking a neighbouring OH's proton.", "the_inhibitor's_fate": {"Mo(110)": {"note": "These leave out its decomposition, which has no calculated rate.", "r²SCAN+rVV10": ["stays unless it decomposes", "stays unless it decomposes", "stays unless it decomposes"], "rev-vdW-DF2": ["stays unless it decomposes", "stays unless it decomposes", "stays unless it decomposes"], "optB88-vdW": ["stays unless it decomposes", "stays unless it decomposes", "stays unless it decomposes"]}, "SiO₂": {"r²SCAN+rVV10": ["reacts too slowly to stay", "reacts too slowly to stay", "reacts too slowly to stay"], "rev-vdW-DF2": ["reacts too slowly to stay", "reacts too slowly to stay", "reacts too slowly to stay"], "optB88-vdW": ["reacts too slowly to stay", "reacts too slowly to stay", "reacts too slowly to stay"], "HSE06-D3(BJ)": ["reacts too slowly to stay", "reacts too slowly to stay", "reacts too slowly to stay"], "ωB97M-V": ["reacts too slowly to stay", "reacts too slowly to stay", "reacts too slowly to stay"]}}, "log10_of_the_precursor's_uptake_on_Mo(110)_over_that_on_SiO₂": {"without the inhibitor": {"r²SCAN+rVV10": [6.4, "5.8 to 8.5", "5.7 to 10.0"], "rev-vdW-DF2": ["5.8 to 7.6", "5.8 to 9.6", "5.7 to 11.0"], "optB88-vdW": ["0.0 to 3.7", "2.8 to 6.5", "3.2 to 8.3"], "spread": [6.4, 3.1, 2.7]}}, "at_250_C": {"the inhibitor": "By r²SCAN+rVV10, on Mo(110) the inhibitor stays unless it decomposes, and on SiO₂ it reacts too slowly to stay. On Mo(110) no rate is given for the layer's loss by heat. On SiO₂ the inhibitor would react in about 10^4.9 s, so a longer dose or a slightly lower barrier would leave some of it. On SiO₂ the inhibitor's own barrier is rough, as its top is no saddle. The film's own surface is like Mo(110), so in this model further doses of the inhibitor would fare on the film as they do there.", "without the inhibitor": "By r²SCAN+rVV10, on Mo(110) the precursor binds by 5.9 eV and stays, and is assumed to be taken up at every collision, which is an upper limit, as any barrier on its way in is left out. On Mo(110) its bound state already has a bond far longer than in the gas, and so is partly reacted. On SiO₂ the precursor is taken up by reacting (O–H* + Mo(cht)(CO)₃ → O–Mo(CO)₃(cht·H)*), at about 10^-4 s⁻¹, or at about 10^-2 s⁻¹ if that product, which can fall back, is used up at once. On SiO₂ that reaction may have an easier way than the one that is given, so the rate may be too low. Its calculated uptake is at least tenfold faster on Mo(110) by all 3 methods."}}, "run_times": {"about": "Measured hours of all the calculations that this pair draws on, most of which other records share. A card is a GPU.", "programs": ["dft", "dft", "PET-MAD-S 1.6.0", "simple-dftd3 1.7"], "r²SCAN+rVV10": {"core_hours": 1364.45, "card_hours": 0.94}, "rev-vdW-DF2": {"core_hours": 141.18}, "optB88-vdW": {"core_hours": 128.12}, "HSE06-D3(BJ)": {"core_hours": 2.72, "card_hours": 0.12}, "ωB97M-V": {"core_hours": 6.83, "card_hours": 0.25}, "searches, and other runs": {"core_hours": 404.62, "card_hours": 0.26}}}